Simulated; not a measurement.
{"material": "amorphous SiO₂/largely crystalline HfO₂ with an oxide layer of 75% Ta and 25% Sc", "family": "dipole layers between amorphous silica and largely crystalline hafnia", "design": {"dopant": "Sc", "codopant": "Ta", "share": 75}, "added_cations_1e14_per_cm2": {"Sc": 1.81, "Ta": 5.44}, "method": "Learned potentials made this structure. NEP89 quenched the two films, and PET-MAD relaxed them, and then, with every mass set to 25 u, melted the middle of the stack at 5000 K, held it at 3200 K for 4.5 ps, cooled it to 1400 K in 9 ps and then to 100 K, and relaxed it. r²SCAN at 500 eV (PAW, Γ point, dipole correction) then relaxed it for up to 12 steps, towards 0.12 eV/Å. Atoms tagged 0 stayed where the potentials put them, and those tagged 2 moved as one body. The undoped stacks' and crystalline oxides' values were calculated beforehand in the DFT code, with the same PAW files. A threshold shift is the vacuum step of a blank, which is the same stack with a layer of HfO₂, less this stack's.", "check_against_measurements": "This method missed its check: for six elements, differences between mean shifts were 0.32 V off, where 0.25 was allowed and predicting no change gives 0.44. That supports a large change's direction, and not its size. The other quantities are unchecked. Measured with Sc alone, in other stacks: −0.05 V for a whole film of its oxide, with fixed charge taken out (Adachi et al., ECS Transactions 11(4), 157, 2007).", "limits": "There is no silicon channel, gate metal or fixed charge, and the layer was put at the interface by hand. The potentials have no explicit long-range electrostatics. PET-MAD's energies favour large dipoles more than r²SCAN's do, so it probably exaggerates differences between layers. The slab's free faces can set its gap. The melt's height is fixed by an assumed volume for each oxide, which the added thickness mostly repeats.", "note": "This is one small glass. Its step scatters from glass to glass by 0.6 to 1.2 V, depending on the layer, so only the mean of many is a prediction. A state's shares are as the DFT code divides it among the atoms, and another division would give other shares.", "zero_of_the_shifts": "The blank only adds HfO₂ to HfO₂, which should shift nothing, yet its vacuum step lies 0.26 ± 0.05 V from that of the stack with no layer, for an unknown cause. So the zero of these shifts is unsure by about that much, and those from the blank were mostly more negative than the measured ones. This layer's mean shift is negative from the blank and positive from the stack with no layer, so the calculation doesn't show which way it moves a threshold.", "threshold_shift_of_all_cells_V": {"mean": -0.075, "standard_error": 0.071, "cells": 124, "mean_from_the_stack_with_no_layer": 0.193}, "r2SCAN": {"vacuum_step_hafnia_less_silica_eV": -1.398, "slab_gap_eV": 3.839, "highest_filled_state_shares": {"O": 0.94, "Si": 0.0, "Hf": 0.04, "Sc": 0.0, "Ta": 0.01}, "lowest_empty_state_shares": {"O": 0.32, "Si": 0.01, "Hf": 0.03, "Sc": 0.02, "Ta": 0.61}, "threshold_shift_V": -0.147, "largest_force_left_eV_per_angstrom": 0.1, "dopants": {"Sc": {"effective_coordination_number": 5.43, "oxygen_bond_angstrom": 2.115, "share_of_its_oxygens_on_Si": 0.17, "share_of_its_oxygens_on_Hf": 0.58}, "Ta": {"effective_coordination_number": 4.96, "oxygen_bond_angstrom": 1.933, "share_of_its_oxygens_on_Si": 0.29, "share_of_its_oxygens_on_Hf": 0.54}}, "Si_O_Si_bridges": 44, "oxygens_on_one_Si": 8, "O_O_bonds": 0}, "structure_from_the_learned_potentials": {"cell_angstrom": [10.5, 10.5, 30.0], "elements": "O Si Si Si O O O Si O O O O O O O Si O O Si Si O O Si O O Si O O Si O Si O Si O Si O O O Si O O O O O Si Si O O O Si O O O O Si O O Si O O O O O Si O Si O Si Si Si O O O O O Hf O Hf O O Hf Hf Hf Hf Hf O O O Hf O O O O Hf O Hf O O O O O O O O O O O O O Hf O Hf Hf O Hf Hf O O O O Hf Hf O O O Hf O O Hf O Hf Hf Hf O O O Hf O O O O Hf O O Sc O O Ta Ta O O Ta O O O O O O O O Ta Sc O O O O O Ta O Ta", "tags": "11101010011010101100010010001110100001111110111101101010100001010011101011112111111121212122222122121222122212212221111121112221112222112212212111111111111111111111111111", "positions_angstrom": [[10.215, 6.541, 15.351], [7.779, 8.969, 10.432], [3.803, 6.773, 13.817], [6.634, 8.382, 7.678], [8.568, 1.932, 13.463], [3.826, 2.789, 8.993], [9.0, 7.882, 10.682], [9.465, 2.589, 8.446], [0.504, 2.255, 7.982], [10.417, 3.187, 11.861], [3.091, 5.339, 9.982], [0.215, 10.23, 7.939], [4.045, 7.847, 10.804], [9.564, 5.928, 6.258], [8.615, 10.338, 10.427], [0.152, 10.073, 6.304], [2.551, 3.116, 11.358], [7.549, 3.332, 11.125], [8.408, 1.641, 6.009], [4.251, 2.934, 7.453], [5.741, 6.997, 7.68], [4.502, 10.055, 12.256], [5.97, 5.375, 7.601], [7.142, 5.053, 6.537], [6.726, 5.719, 11.64], [5.689, 0.572, 6.271], [8.088, 7.968, 7.134], [10.138, 7.206, 8.569], [9.918, 0.764, 10.734], [3.255, 6.068, 12.451], [6.454, 4.449, 10.633], [8.391, 1.663, 7.644], [3.582, 3.788, 10.291], [6.766, 9.087, 9.12], [2.854, 0.858, 6.316], [1.548, 0.157, 5.644], [4.211, 0.313, 5.601], [0.958, 0.632, 10.136], [2.896, 6.66, 10.964], [6.746, 3.806, 13.459], [5.008, 3.855, 11.021], [8.924, 5.242, 13.012], [4.178, 1.872, 13.709], [4.683, 4.481, 7.154], [10.11, 4.791, 12.063], [5.06, 8.563, 11.898], [6.646, 8.719, 11.569], [9.396, 2.1, 9.962], [3.076, 2.492, 6.392], [7.362, 2.572, 12.592], [1.379, 7.292, 10.664], [6.43, 4.784, 9.036], [10.031, 5.514, 10.633], [9.149, 4.119, 8.049], [7.312, 5.297, 13.128], [2.651, 0.53, 7.927], [4.984, 7.746, 13.29], [9.586, 7.378, 7.035], [9.504, 0.503, 5.61], [8.792, 3.213, 5.61], [6.974, 1.133, 5.42], [6.358, 1.348, 12.284], [6.045, 9.573, 6.765], [5.163, 0.716, 13.151], [5.433, 1.809, 7.307], [8.686, 4.574, 6.555], [2.563, 7.67, 14.35], [10.306, 7.038, 10.15], [1.425, 3.37, 12.472], [1.196, 0.878, 8.561], [10.234, 0.401, 12.278], [10.424, 8.464, 6.138], [4.967, 5.858, 17.574], [7.774, 6.067, 17.077], [4.911, 5.267, 20.496], [6.697, 9.31, 20.557], [10.101, 1.351, 22.765], [4.654, 6.902, 19.352], [5.192, 0.057, 20.245], [5.901, 8.18, 16.168], [4.653, 1.594, 18.996], [1.378, 7.399, 18.666], [8.372, 7.149, 18.885], [9.796, 10.19, 17.438], [6.601, 5.13, 24.153], [1.059, 3.859, 16.693], [4.852, 9.082, 24.518], [4.744, 2.721, 20.854], [4.852, 7.714, 23.047], [10.148, 8.713, 19.01], [3.096, 3.88, 22.567], [6.6, 6.598, 22.759], [10.104, 3.88, 22.57], [10.1, 5.129, 24.156], [3.098, 1.351, 22.762], [7.652, 2.825, 17.124], [4.848, 3.833, 24.518], [1.353, 9.079, 24.519], [3.554, 3.341, 18.511], [10.1, 6.599, 22.763], [4.81, 8.104, 21.005], [1.353, 3.832, 24.53], [1.35, 1.022, 24.58], [8.35, 1.025, 24.579], [10.172, 0.801, 19.08], [8.347, 6.277, 24.577], [6.608, 3.878, 22.57], [4.852, 1.023, 24.572], [9.32, 3.525, 18.318], [4.851, 2.464, 23.046], [6.608, 9.127, 22.564], [10.017, 2.641, 19.91], [1.35, 7.714, 23.044], [1.349, 6.275, 24.577], [8.351, 7.716, 23.045], [9.852, 5.079, 16.717], [8.329, 2.798, 20.935], [3.227, 8.346, 18.903], [0.063, 1.087, 15.752], [10.177, 6.211, 18.438], [10.101, 10.376, 24.15], [3.146, 4.065, 20.348], [0.282, 9.284, 14.388], [0.925, 8.911, 16.987], [3.102, 6.6, 22.763], [6.603, 10.379, 24.149], [10.103, 9.128, 22.563], [8.385, 10.456, 20.692], [6.643, 4.028, 20.447], [8.454, 7.956, 20.852], [1.35, 2.466, 23.054], [8.353, 2.468, 23.052], [3.1, 10.375, 24.149], [8.356, 3.834, 24.528], [7.641, 5.532, 19.791], [6.472, 2.888, 18.805], [3.1, 5.128, 24.154], [6.604, 1.35, 22.759], [5.351, 0.811, 17.189], [4.852, 6.276, 24.58], [8.354, 9.082, 24.52], [3.061, 9.661, 20.471], [3.1, 9.127, 22.562], [1.325, 8.066, 20.77], [3.172, 4.949, 17.041], [3.332, 3.415, 15.66], [2.96, 0.668, 19.217], [4.632, 1.854, 15.63], [1.015, 7.859, 15.383], [5.67, 0.318, 14.687], [2.845, 1.055, 16.195], [10.147, 9.68, 20.656], [6.973, 6.24, 14.362], [8.173, 0.955, 16.979], [1.334, 3.109, 20.668], [8.251, 9.958, 14.701], [1.224, 0.081, 21.037], [8.727, 3.816, 15.798], [1.063, 4.946, 12.854], [8.29, 8.917, 17.414], [6.138, 6.421, 16.07], [6.855, 9.963, 16.233], [1.492, 2.442, 13.798], [5.959, 3.113, 16.016], [6.42, 7.96, 19.037], [1.946, 6.575, 16.82], [2.659, 5.777, 19.249], [9.648, 0.416, 14.091], [4.367, 5.907, 15.073], [1.64, 2.363, 15.673]]}, "structure_after_r2SCAN": {"cell_angstrom": [10.5, 10.5, 30.0], "elements": "O Si Si Si O O O Si O O O O O O O Si O O Si Si O O Si O O Si O O Si O Si O Si O Si O O O Si O O O O O Si Si O O O Si O O O O Si O O Si O O O O O Si O Si O Si Si Si O O O O O Hf O Hf O O Hf Hf Hf Hf Hf O O O Hf O O O O Hf O Hf O O O O O O O O O O O O O Hf O Hf Hf O Hf Hf O O O O Hf Hf O O O Hf O O Hf O Hf Hf Hf O O O Hf O O O O Hf O O Sc O O Ta Ta O O Ta O O O O O O O O Ta Sc O O O O O Ta O Ta", "tags": "11101010011010101100010010001110100001111110111101101010100001010011101011112111111121212122222122121222122212212221111121112221112222112212212111111111111111111111111111", "positions_angstrom": [[9.974, 6.762, 15.358], [7.708, 9.031, 10.463], [3.568, 6.96, 13.768], [6.634, 8.382, 7.678], [8.481, 2.169, 13.468], [3.826, 2.789, 8.993], [8.94, 7.958, 10.68], [9.465, 2.589, 8.446], [0.504, 2.255, 7.982], [10.304, 3.318, 11.824], [3.058, 5.414, 9.935], [0.215, 10.23, 7.939], [3.962, 7.96, 10.768], [9.564, 5.928, 6.258], [8.54, 10.4, 10.475], [0.152, 10.073, 6.304], [2.438, 3.226, 11.311], [7.478, 3.42, 11.133], [8.408, 1.641, 6.009], [4.251, 2.934, 7.453], [5.741, 6.997, 7.68], [4.379, 10.236, 12.208], [5.97, 5.375, 7.601], [7.142, 5.053, 6.537], [6.635, 5.823, 11.617], [5.689, 0.572, 6.271], [8.088, 7.968, 7.134], [10.138, 7.206, 8.569], [9.865, 0.809, 10.732], [3.156, 6.17, 12.408], [6.387, 4.526, 10.637], [8.391, 1.663, 7.644], [3.522, 3.849, 10.257], [6.766, 9.087, 9.12], [2.854, 0.858, 6.316], [1.548, 0.157, 5.644], [4.211, 0.313, 5.601], [0.906, 0.64, 10.134], [2.835, 6.744, 10.909], [6.58, 3.947, 13.442], [4.932, 3.939, 11.012], [8.789, 5.346, 13.05], [3.993, 2.118, 13.618], [4.683, 4.481, 7.154], [9.983, 4.902, 12.098], [4.927, 8.726, 11.876], [6.529, 8.829, 11.577], [9.356, 2.143, 9.962], [3.076, 2.492, 6.392], [7.243, 2.72, 12.606], [1.314, 7.354, 10.644], [6.43, 4.784, 9.036], [9.914, 5.611, 10.666], [9.149, 4.119, 8.049], [7.168, 5.434, 13.139], [2.651, 0.53, 7.927], [4.746, 7.96, 13.289], [9.586, 7.378, 7.035], [9.504, 0.503, 5.61], [8.792, 3.213, 5.61], [6.974, 1.133, 5.42], [6.254, 1.475, 12.35], [6.045, 9.573, 6.765], [4.974, 0.915, 13.134], [5.433, 1.809, 7.307], [8.686, 4.574, 6.555], [2.26, 7.789, 14.238], [10.24, 7.105, 10.155], [1.309, 3.486, 12.43], [1.196, 0.878, 8.561], [10.148, 0.57, 12.294], [10.424, 8.464, 6.138], [4.668, 6.287, 17.561], [7.481, 6.438, 17.077], [4.546, 5.768, 20.463], [6.344, 9.832, 20.513], [9.717, 1.939, 22.732], [4.327, 7.396, 19.313], [4.836, 0.585, 20.227], [5.668, 8.468, 16.038], [4.301, 2.083, 18.965], [1.043, 7.825, 18.658], [8.041, 7.617, 18.841], [9.514, 10.531, 17.376], [6.217, 5.718, 24.12], [0.725, 4.196, 16.616], [4.469, 9.67, 24.485], [4.365, 3.235, 20.818], [4.469, 8.302, 23.015], [9.808, 9.134, 18.99], [2.713, 4.467, 22.535], [6.217, 7.186, 22.726], [9.721, 4.467, 22.538], [9.717, 5.716, 24.123], [2.715, 1.938, 22.729], [7.272, 3.121, 17.125], [4.464, 4.42, 24.485], [0.97, 9.666, 24.486], [3.198, 3.833, 18.478], [9.716, 7.186, 22.73], [4.451, 8.63, 20.956], [0.969, 4.42, 24.497], [0.966, 1.609, 24.547], [7.967, 1.613, 24.546], [9.855, 1.199, 18.992], [7.964, 6.864, 24.544], [6.224, 4.465, 22.537], [4.468, 1.611, 24.539], [8.969, 3.874, 18.332], [4.468, 3.052, 23.014], [6.225, 9.715, 22.532], [9.651, 2.997, 19.932], [0.967, 8.301, 23.012], [0.966, 6.863, 24.544], [7.968, 8.303, 23.012], [9.49, 5.374, 16.769], [7.955, 3.33, 20.91], [2.874, 8.818, 18.874], [-0.185, 1.352, 15.751], [9.843, 6.632, 18.412], [9.717, 10.963, 24.118], [2.768, 4.574, 20.328], [0.049, 9.485, 14.393], [0.608, 9.19, 16.957], [2.719, 7.187, 22.73], [6.22, 10.966, 24.116], [9.719, 9.716, 22.531], [8.034, 10.998, 20.616], [6.269, 4.529, 20.414], [8.075, 8.492, 20.812], [0.966, 3.054, 23.021], [7.969, 3.056, 23.019], [2.716, 10.963, 24.116], [7.972, 4.421, 24.496], [7.237, 6.045, 19.759], [6.107, 3.354, 18.782], [2.716, 5.715, 24.121], [6.221, 1.937, 22.727], [5.084, 1.239, 17.188], [4.469, 6.863, 24.547], [7.971, 9.67, 24.488], [2.698, 10.156, 20.42], [2.716, 9.715, 22.53], [0.97, 8.607, 20.748], [2.939, 5.303, 16.953], [3.021, 3.728, 15.57], [2.602, 1.148, 19.157], [4.349, 2.17, 15.564], [0.784, 8.053, 15.382], [5.372, 0.564, 14.712], [2.598, 1.403, 16.192], [9.796, 10.178, 20.596], [6.75, 6.405, 14.332], [7.866, 1.272, 16.971], [0.946, 3.602, 20.644], [8.025, 10.254, 14.706], [0.845, 0.614, 20.995], [8.328, 4.151, 15.836], [0.952, 5.052, 12.868], [8.024, 9.226, 17.332], [5.879, 6.705, 16.021], [6.589, 10.261, 16.221], [1.309, 2.563, 13.773], [5.607, 3.498, 15.984], [6.075, 8.494, 18.978], [1.736, 6.946, 16.84], [2.302, 6.278, 19.31], [9.487, 0.616, 14.085], [4.107, 6.141, 15.066], [1.355, 2.685, 15.651]]}, "run_times": ["melt and quench of 2 cells with the learned potential PET-MAD, 64 runs (170 atoms): 2,195 to 5,505 s each on 4 vCPUs (AMD EPYC, Intel Xeon).", "r²SCAN relaxation, 126 runs (170 atoms): 146 to 971 s each on 16 vCPUs (AMD EPYC, Intel Xeon).", "HSE06 single point, 4 runs (170 atoms): 446 to 531 s each on 16 vCPUs (AMD EPYC)."]}